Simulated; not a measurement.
{"property": "hyperfine couplings of a paramagnetic defect, as ESR and ENDOR would see them", "host": "wurtzite AlN", "formula": "AlN", "defect": "a vacancy of Al next to an interstitial H", "symbol": "v_Al–H_i", "charge": 1, "spin_S": "3/2", "method": "Every coupling is calculated by DFT, and not measured, in the plane-wave PAW program VASP 6.6.1 (a patched build), with the tensors as in Szász, Hornos, Marsman and Gali (Phys. Rev. B 88, 075202). Each is under its method's name: the screened hybrid HSE06; DD-PBE0, an unscreened hybrid with a share of 1/ε∞ = 0.236 of exact exchange (with ε∞ from r²SCAN in our DFT code); the meta-GGA r²SCAN; or the GGA PBEsol. With less exact exchange a trapped carrier tends to spread further. The cell has 160 sites, on r²SCAN's lattice from our DFT code, with the Γ point alone, a cutoff of 400 eV and the PAW files Al_GW, H and N. The starting structure and the spin came from an earlier search over sites, shapes and spins, in r²SCAN and HSE06 in our DFT code. HSE06 relaxed it at that spin, aiming at forces under 0.05 eV/Å. Each method was then made self-consistent at that one structure and spin, from HSE06's orbitals. To show the one k-point's error, which is probably smaller in the hybrids, PBEsol was also run on a 2×2×2 Monkhorst–Pack mesh. The contact term includes VASP's perturbative term for the core's polarisation at N, which VASP finds with a GGA's potential in every method. It leaves out the frozen core's polarisation at Al. No zero-field splitting is given, since this method can't give one for spins on heavier atoms or on separate anions. The calculation is scalar-relativistic, with no spin–orbit coupling, and so has no g shift and no orbital term. It has no vibrations either. Nuclear spins, moments and abundances are from EasySpin's table, after Stone (IAEA INDC(NDS)-0658 and 0650).", "lab_check": "For nuclei other than transition-metal guests' own, the method passed its check against 73 measured couplings of 45 centres: HSE06's median error in a coupling's size was 7%, with 65 within 30%. DD-PBE0's was 7%, r²SCAN's 10% and PBEsol's 19%. HSE06's median error in 16 measured quadrupole couplings' sizes was 8%, and 58 of 71 centres had the point group of their source's model. Signs weren't checked, and many of the measured values were read from abstracts or from others' tables. Another 8 measured centres have no finished calculation.", "known_error": "In tests in HSE06 on a few centres, the largest coupling of the atom with the most spin changed by up to 7% in a cell twice as large (5 centres, in SiC, AlN, Si₃N₄ and HfO₂), by up to 3% with a higher cutoff and finer grids (9 centres), and by under 1% when relaxed further (10). In the first two of those tests, weaker couplings changed by up to 11% and 6%. All of those were at the Γ point. For five more centres in smaller cells of InGaZnO₄, In₂O₃ and ZnO, three of them at a mean-value point, the higher cutoff and finer grids changed none by over 4%. In narrower gaps the spin reaches further, and the errors are larger: for Se⁺ in Si, in PBEsol, 512 sites on a mesh changed the nearest Si's coupling by about 20%, and a weaker one by over a factor of two. Each PAW file was tested on a few small radicals or free ions, against all-electron X2C in PySCF in the same functional, with the coupling's operator by our own code. Each isotope below has VASP's error in a for the worst test with s-like spin, and for the worst with pure p or d spin, whose a comes from polarisation alone, where there was such a test. Those errors are percentages of the all-electron HSE06 value, and a positive one lies on the side away from zero. With p or d spin, much of r²SCAN's and PBEsol's difference from HSE06 in a is this error in the core's treatment, so b and the atoms' spins compare the functionals more fairly. The field gradients weren't tested in that way. Quadrupole couplings of B, Zn, Ga, Ge and In may be somewhat off. Searching 61 defects again, with three times the random moves, found a lower state at 7 of their 183 stable charges (4%).", "definitions": "Couplings are for H = S·A·I, with the state's whole spin S, and include the sign of the isotope's magnetic moment. The isotropic part a is the contact term. The axial part b is half of the dipolar principal value of largest size, so an axial tensor has a + 2b along its axis and a − b across it. At g = 2, 28.0 MHz splits a line by 1 mT. Vzz is the electric field gradient's principal value of largest size, and η is |Vxx − Vyy|/|Vzz|. In the methods other than HSE06, b and Vzz are from the principal values whose axes lie nearest to HSE06's. An atom's spin is the net spin, in electrons, of all the space that is nearer to it than to any other atom, so a vacancy's is shared among its neighbours. The parts by angular momentum are those within its PAW sphere, which misses much of a diffuse orbital and can take in some of a neighbour's. Places are in Å from the defect's middle. They and the axes are in the Cartesian frame of the primitive cell below. A small v is a vacancy.", "notes": ["The search's lowest state has opposed spins, whose couplings one determinant can't give, so the state with those spins parallel is given by our choice.", "Another state, with Sz = 1/2, was relaxed too, and in HSE06 lies 0.04 eV below this one, which is too close to tell which is the ground state. That one has opposed spins, and so is a mixture of spin states, whose own energies usually lie further apart.", "The quadrupole coupling of Al may be somewhat too small, through its PAW file."], "structure_in_HSE06": {"in_words": "One H lies between the sites, with 1 N at 1.02 Å. A 4-fold site of Al is empty, 0.94 Å from the H.", "atoms_as_element_x_y_z_spin": ["H 0.38 -0.23 -0.15 0.05", "N 1.23 -0.71 -0.47 0.02", "N -2.15 -0.80 -0.53 0.84", "N -0.38 2.27 -0.53 0.84", "N -0.38 0.22 2.31 0.82", "Al 1.17 -0.68 -2.38 0.00", "Al 1.17 -2.50 0.16 0.00", "Al 2.75 0.24 0.16 0.00"]}, "spin_on_all_atoms_by_element": {"HSE06": {"Al": 0.03, "H": 0.05, "N": 2.93}, "DD-PBE0": {"Al": 0.03, "H": 0.05, "N": 2.92}, "r²SCAN": {"Al": 0.01, "H": 0.04, "N": 2.94}, "PBEsol": {"Al": 0.07, "H": 0.04, "N": 2.89}, "PBEsol on the mesh": {"Al": 0.07, "H": 0.05, "N": 2.89}}, "isotopes": {"¹H": {"I": "1/2", "γ/2π_MHz/T": 42.577, "natural_abundance_percent": 99.9885, "tests_on_radicals": {"with s-like spin": {"all_electron_a_in_HSE06_MHz": 1440, "VASP's_error_percent": {"HSE06": 0, "r²SCAN": 1, "PBEsol": 0}}}}, "¹⁴N": {"I": "1", "γ/2π_MHz/T": 3.078, "Q_barn": 0.02044, "natural_abundance_percent": 99.632, "tests_on_radicals": {"with s-like spin": {"all_electron_a_in_HSE06_MHz": 127, "VASP's_error_percent": {"HSE06": 2, "r²SCAN": 13, "PBEsol": 5}}, "with pure p spin": {"all_electron_a_in_HSE06_MHz": 26.2, "VASP's_error_percent": {"HSE06": 6, "r²SCAN": 67, "PBEsol": 22}}, "VASP's_error_in_b_in_HSE06_percent": 3}}, "²⁷Al": {"I": "5/2", "γ/2π_MHz/T": 11.103, "Q_barn": 0.1466, "natural_abundance_percent": 100.0, "tests_on_radicals": {"with s-like spin": {"all_electron_a_in_HSE06_MHz": 640, "VASP's_error_percent": {"HSE06": -1, "r²SCAN": -5, "PBEsol": 0}}, "with pure p spin": {"all_electron_a_in_HSE06_MHz": -118, "VASP's_error_percent": {"HSE06": 4, "r²SCAN": 11, "PBEsol": -4}}, "VASP's_error_in_b_in_HSE06_percent": 0}}}, "about_the_shells": "No symmetry was imposed on the runs. The approximate point group has those of the crystal's operations that keep the nearby atoms within 0.07 Å (0.2 Å in a flexible network, if its bonds match), and the main spins and their couplings within 15%, in HSE06 or on a mesh if one was run. Spins and tensors are averaged over it, since the supercell and its k-point often have less symmetry than the defect. Where they split like nuclei by more than that, the group found is too low. A shell is the nuclei of one element that lie about as far from the defect's middle and whose principal values match within about 5% of the largest, by symmetry or by chance. Its values are their mean, and its place, neighbours and axis are those of one of them. Only the defect's own atoms, those with the most spin and the most strongly coupled are given, and none that lies nearly as close to the defect's image in the next cell. The values are for one frozen structure, whose spin can be gathered on fewer atoms than ESR finds. A real centre that hops or tunnels between like distortions shows their average, and one on another of the host's sites may differ.", "approximate_point_group": "Cs", "shells": [{"nucleus": "¹H", "count": 1, "role": "the defect's own", "place_Å": "0.38 -0.23 -0.15", "from_the_nearest_atom_with_the_most_spin_Å": 2.61, "neighbours": "1 N at 1.02 Å", "spin_on_each_atom": {"HSE06": 0.047, "DD-PBE0": 0.047, "r²SCAN": 0.043, "PBEsol": 0.045, "PBEsol on the mesh": 0.046}, "spin_in_its_sphere_in_HSE06": {"p": 0.002}, "isotropic_a_MHz": {"HSE06": 0.14, "DD-PBE0": 0.17, "r²SCAN": 0.58, "PBEsol": 1.48, "PBEsol on the mesh": 1.1}, "axial_b_MHz": {"HSE06": 1.95, "DD-PBE0": 1.96, "r²SCAN": 2.05, "PBEsol": 1.82, "PBEsol on the mesh": 1.74}, "principal_values_in_HSE06_MHz": [4.05, -1.85, -1.78], "axis_of_b_in_HSE06": "0.82 -0.47 -0.32"}, {"nucleus": "¹⁴N", "count": 3, "role": "the one with the most spin in HSE06", "place_Å": "-0.38 2.27 -0.53", "neighbours": "3 Al at 1.88 to 1.90 Å", "spin_on_each_atom": {"HSE06": 0.833, "DD-PBE0": 0.831, "r²SCAN": 0.809, "PBEsol": 0.723, "PBEsol on the mesh": 0.724}, "spin_in_its_sphere_in_HSE06": {"s": 0.019, "p": 0.52}, "isotropic_a_MHz": {"HSE06": 8.26, "DD-PBE0": 8.07, "r²SCAN": 16.0, "PBEsol": 6.13, "PBEsol on the mesh": 6.18}, "core's_part_of_a_in_HSE06_MHz": -12.4, "axial_b_MHz": {"HSE06": 12.5, "DD-PBE0": 12.5, "r²SCAN": 12.3, "PBEsol": 10.8, "PBEsol on the mesh": 10.8}, "principal_values_in_HSE06_MHz": [33.3, -4.3, -4.21], "axis_of_b_in_HSE06": "0.00 0.95 -0.33", "quadrupole_coupling_eQVzz/h_MHz": {"HSE06": 5.78, "DD-PBE0": 5.77, "r²SCAN": 5.61, "PBEsol": 4.94, "PBEsol on the mesh": 4.94}, "η_in_HSE06": 0.02}, {"nucleus": "²⁷Al", "count": 2, "place_Å": "-1.99 -0.70 2.66", "from_the_nearest_atom_with_the_most_spin_Å": 1.89, "neighbours": "4 N at 1.87 to 1.89 Å", "spin_on_each_atom": {"HSE06": 0.0, "DD-PBE0": 0.0, "r²SCAN": -0.002, "PBEsol": 0.002, "PBEsol on the mesh": 0.002}, "spin_in_its_sphere_in_HSE06": {"s": -0.003, "p": -0.006, "d": 0.004}, "isotropic_a_MHz": {"HSE06": -9.65, "DD-PBE0": -9.59, "r²SCAN": -9.73, "PBEsol": -7.98, "PBEsol on the mesh": -7.97}, "axial_b_MHz": {"HSE06": 0.3, "DD-PBE0": 0.3, "r²SCAN": 0.22, "PBEsol": 0.26, "PBEsol on the mesh": 0.27}, "principal_values_in_HSE06_MHz": [-10.1, -9.79, -9.06], "axis_of_b_in_HSE06": "0.84 0.53 -0.14", "quadrupole_coupling_eQVzz/h_MHz": {"HSE06": 4.23, "DD-PBE0": 4.23, "r²SCAN": 4.0, "PBEsol": 3.99, "PBEsol on the mesh": 3.98}, "η_in_HSE06": 0.16}, {"nucleus": "²⁷Al", "count": 1, "place_Å": "1.22 -0.70 2.67", "from_the_nearest_atom_with_the_most_spin_Å": 1.89, "neighbours": "4 N at 1.87 to 1.89 Å", "spin_on_each_atom": {"HSE06": -0.001, "DD-PBE0": -0.001, "r²SCAN": -0.003, "PBEsol": 0.001, "PBEsol on the mesh": 0.001}, "spin_in_its_sphere_in_HSE06": {"s": -0.003, "p": -0.006, "d": 0.004}, "isotropic_a_MHz": {"HSE06": -9.56, "DD-PBE0": -9.5, "r²SCAN": -9.73, "PBEsol": -7.98, "PBEsol on the mesh": -8.04}, "axial_b_MHz": {"HSE06": 0.38, "DD-PBE0": 0.38, "r²SCAN": 0.29, "PBEsol": 0.33, "PBEsol on the mesh": 0.34}, "principal_values_in_HSE06_MHz": [-10.0, -9.87, -8.8], "axis_of_b_in_HSE06": "0.86 -0.49 0.16", "quadrupole_coupling_eQVzz/h_MHz": {"HSE06": 4.31, "DD-PBE0": 4.31, "r²SCAN": 4.04, "PBEsol": 3.94, "PBEsol on the mesh": 3.92}, "η_in_HSE06": 0.1}, {"nucleus": "²⁷Al", "count": 2, "place_Å": "-3.55 0.26 0.17", "from_the_nearest_atom_with_the_most_spin_Å": 1.88, "neighbours": "4 N at 1.87 to 1.88 Å", "spin_on_each_atom": {"HSE06": 0.001, "DD-PBE0": 0.001, "r²SCAN": -0.002, "PBEsol": 0.002, "PBEsol on the mesh": 0.002}, "spin_in_its_sphere_in_HSE06": {"s": -0.003, "p": -0.005, "d": 0.005}, "isotropic_a_MHz": {"HSE06": -9.5, "DD-PBE0": -9.45, "r²SCAN": -9.8, "PBEsol": -8.33, "PBEsol on the mesh": -8.38}, "axial_b_MHz": {"HSE06": 0.37, "DD-PBE0": 0.37, "r²SCAN": 0.29, "PBEsol": 0.34, "PBEsol on the mesh": 0.34}, "principal_values_in_HSE06_MHz": [-9.91, -9.82, -8.77], "axis_of_b_in_HSE06": "0.70 -0.61 -0.37", "quadrupole_coupling_eQVzz/h_MHz": {"HSE06": 3.02, "DD-PBE0": 3.02, "r²SCAN": 2.75, "PBEsol": 2.71, "PBEsol on the mesh": 2.69}, "η_in_HSE06": 0.98}, {"nucleus": "²⁷Al", "count": 2, "place_Å": "-1.94 -2.53 0.17", "from_the_nearest_atom_with_the_most_spin_Å": 1.88, "neighbours": "4 N at 1.87 to 1.88 Å", "spin_on_each_atom": {"HSE06": 0.001, "DD-PBE0": 0.001, "r²SCAN": -0.002, "PBEsol": 0.002, "PBEsol on the mesh": 0.002}, "spin_in_its_sphere_in_HSE06": {"s": -0.003, "p": -0.005, "d": 0.005}, "isotropic_a_MHz": {"HSE06": -9.34, "DD-PBE0": -9.29, "r²SCAN": -9.66, "PBEsol": -8.19, "PBEsol on the mesh": -8.18}, "axial_b_MHz": {"HSE06": 0.42, "DD-PBE0": 0.42, "r²SCAN": 0.33, "PBEsol": 0.36, "PBEsol on the mesh": 0.37}, "principal_values_in_HSE06_MHz": [-9.9, -9.63, -8.5], "axis_of_b_in_HSE06": "-0.24 0.90 -0.36", "quadrupole_coupling_eQVzz/h_MHz": {"HSE06": -3.17, "DD-PBE0": -3.17, "r²SCAN": -3.0, "PBEsol": -2.97, "PBEsol on the mesh": -2.89}, "η_in_HSE06": 0.95}, {"nucleus": "²⁷Al", "count": 2, "place_Å": "-0.39 2.03 -2.41", "from_the_nearest_atom_with_the_most_spin_Å": 1.9, "neighbours": "4 N at 1.87 to 1.90 Å", "spin_on_each_atom": {"HSE06": 0.002, "DD-PBE0": 0.002, "r²SCAN": -0.001, "PBEsol": 0.003, "PBEsol on the mesh": 0.003}, "spin_in_its_sphere_in_HSE06": {"s": -0.003, "p": -0.005, "d": 0.004}, "isotropic_a_MHz": {"HSE06": -8.59, "DD-PBE0": -8.55, "r²SCAN": -9.04, "PBEsol": -7.75, "PBEsol on the mesh": -7.79}, "axial_b_MHz": {"HSE06": 0.44, "DD-PBE0": 0.44, "r²SCAN": 0.38, "PBEsol": 0.4, "PBEsol on the mesh": 0.4}, "principal_values_in_HSE06_MHz": [-9.15, -8.91, -7.7], "axis_of_b_in_HSE06": "-0.02 0.38 0.93", "quadrupole_coupling_eQVzz/h_MHz": {"HSE06": 5.09, "DD-PBE0": 5.09, "r²SCAN": 4.73, "PBEsol": 4.4, "PBEsol on the mesh": 4.36}, "η_in_HSE06": 0.09}, {"nucleus": "¹⁴N", "count": 2, "place_Å": "-1.94 -0.68 4.55", "from_the_nearest_atom_with_the_most_spin_Å": 2.88, "neighbours": "4 Al at 1.89 Å", "spin_on_each_atom": {"HSE06": 0.044, "DD-PBE0": 0.044, "r²SCAN": 0.051, "PBEsol": 0.062, "PBEsol on the mesh": 0.061}, "spin_in_its_sphere_in_HSE06": {"s": 0.002, "p": 0.033}, "isotropic_a_MHz": {"HSE06": 1.25, "DD-PBE0": 1.22, "r²SCAN": 1.57, "PBEsol": 0.86, "PBEsol on the mesh": 0.79}, "core's_part_of_a_in_HSE06_MHz": -0.8, "axial_b_MHz": {"HSE06": 0.87, "DD-PBE0": 0.88, "r²SCAN": 0.98, "PBEsol": 1.12, "PBEsol on the mesh": 1.11}, "principal_values_in_HSE06_MHz": [2.99, 0.39, 0.36], "axis_of_b_in_HSE06": "-0.52 -0.30 0.80", "quadrupole_coupling_eQVzz/h_MHz": {"HSE06": 0.18, "DD-PBE0": 0.18, "r²SCAN": 0.23, "PBEsol": 0.33, "PBEsol on the mesh": 0.3}, "η_in_HSE06": 0.51}], "agreement_between_methods": {"about": "Each is against HSE06. The overlap is 1 − Σ|s − s′|/Σ(|s| + |s′|) over all atoms, and is 1 where their spins are the same. The counts and the mean are over the shells above that have a principal value of 5 MHz or more in HSE06, and the mean is of the changes' sizes, in the principal value whose axis lies nearest to that of HSE06's largest. DD-PBE0 has nearly HSE06's share of exact exchange in this host, so their agreement is little test.", "DD-PBE0": {"overlap_of_the_atoms'_spins": 1.0, "shells_with_the_same_sign_of_a": "6 of 6", "same_strongest_shell": true, "mean_change_in_the_largest_principal_value_percent": 1}, "r²SCAN": {"overlap_of_the_atoms'_spins": 0.97, "shells_with_the_same_sign_of_a": "6 of 6", "same_strongest_shell": true, "mean_change_in_the_largest_principal_value_percent": 5}, "PBEsol": {"overlap_of_the_atoms'_spins": 0.89, "shells_with_the_same_sign_of_a": "6 of 6", "same_strongest_shell": true, "mean_change_in_the_largest_principal_value_percent": 14}}, "host_crystal": {"space_group": "P6_3mc", "primitive_cell_Å": ["3.1071 0.0000 0.0000", "-1.5536 2.6908 0.0000", "0.0000 0.0000 4.9789"], "supercell_matrix": [[-4, 0, 0], [1, -2, 2], [2, 5, 0]], "nearest_image_Å": 12.4}, "run_times": ["a rough start in PBEsol or PBEsol+U, an HSE06 relaxation, and the couplings in HSE06 and then in the three other methods, and in PBEsol on a mesh, in VASP (160 atoms): 2,596 s on 16 vCPUs (Intel Xeon).", "a rough start in PBEsol or PBEsol+U and an HSE06 relaxation of the other state, in VASP (160 atoms): 882 s on 16 vCPUs (Intel Xeon)."]}